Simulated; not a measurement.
{"formula": "ZrNi5Al2", "space_group": "I4/mmm", "property": "Bader charges", "method": {"name": "r²SCAN, with Bader's analysis of the density", "program": "our DFT code", "known_error": "In our tests on over 100 crystals, our DFT code's and VASP's mean charges of an element differed by 0.01 e in the median, and by about 0.3 e at most, in perchlorates, where our DFT code's match a calculation with all the electrons."}, "notes": ["Sites are numbered by element in the order of the structure's list, and are given only where an element's atoms differ by 0.05 e or more.", "A Bader charge is not an oxidation state: in a salt it's usually smaller, and in an alloy it also counts how the atoms share the space.", "Our own script averages the atoms' charges, and gives any maximum of the density on a bond between two like atoms of a non-metal or metalloid to those atoms.", "Electrons between the atoms, as in an electride, count as an atom's unless the density has a maximum there."], "structure": {"cell": {"a": 3.828, "c": 13.461}, "sites": [["Zr", "2a", 0, 0, 0], ["Ni", "2b", 0, 0, 0.5], ["Ni", "8g", 0, 0.5, 0.1355], ["Al", "4e", 0, 0, 0.2521]], "relaxed_in": "r²SCAN", "starting_structure": "a calculated one from the Alexandria database"}, "values": {"mean_charges_e": {"Zr": 1.61, "Ni": -1.08, "Al": 1.89}, "charges_of_unlike_sites_e": {"Ni1": -0.43, "Ni2": -1.24}, "mean_basin_volumes_Å3": {"Zr": 12.3, "Ni": 15.0, "Al": 5.5}}, "ground_state": {"method": "r²SCAN", "program": "our DFT code", "energy_above_hull_meV_per_atom": 27, "magnetic_order": "none"}, "run_times": {"this_property": ["Our DFT code, r²SCAN single point with Bader charges (8 atoms, 972 k-points): 27 s on 4 vCPUs (AMD EPYC)."]}}